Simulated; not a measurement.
{"formula": "HoB6", "space_group": "Pm-3m", "property": "surface energy and work function", "of": {"face": "(1 1 0)", "termination": "half a plane of HoB2, with 2 B at 0.87 Å beneath it as cut"}, "method": {"name": "r²SCAN on a slab", "program": "our DFT code", "known_error": "In our r²SCAN tests, work functions were 0.2 eV too low on average and up to 0.7 (37 faces of 16 crystals), and five elements' mean surface energies within 21% of measurement; compounds' are untested."}, "notes": ["The surface stress is rough: in our test on one face of a metal, it went from 0.8 to 1.9 N/m with the mesh and the thickness.", "The cut leaves half of one plane on each side, and a face that ends in a whole plane can have very different values.", "The cut breaks 51.0 Ho–B (2.99 Å) and 25.5 B–B (1.74 Å) bonds per nm², for the two new faces together.", "The slab is bare and stoichiometric. A learned potential (PET-OMat) chose its cut and starting positions, from which r²SCAN relaxed it. A reconstruction may have been missed, and no other thickness was tried.", "The remaining notes are on the crystal's structure and ground state.", "Ho is calculated as trivalent, with its 4f electrons held in the core, so their moment and levels are left out. Its PAW file is pslibrary's, regenerated with an added f projector that was set by agreement with VASP."], "values": {"surface_energy_J_per_m2": 1.62, "work_function_eV": 3.91, "tensile_surface_stress_averaged_over_directions_N_per_m": 1.9, "outer_atoms_move_out_from_slab_middle_A": {"Ho": -0.43, "B": -0.03}}, "measured": ["Measured on HoB6 (Pm-3m): work function 3.42 eV (thermionic).", "Measured on HoB6 (Pm-3m): work function 3.42 eV (Richardson constant 13.9 A/cm2K2)."], "structure": {"cell": {"a": 4.077}, "sites": [["Ho", "1a", 0, 0, 0], ["B", "6f", 0.1986, 0.5, 0.5]], "relaxed_in": "r²SCAN", "starting_structure": "a calculated one from the Materials Project", "slab": {"atoms": 56, "thickness_A": 11.5, "surface_cell": {"a": 5.77, "b": 8.15, "gamma": 90.0}}}, "ground_state": {"method": "r²SCAN", "program": "our DFT code", "energy_above_hull_meV_per_atom": 40, "magnetic_order_without_4f_moments": "none"}, "run_times": {"this_property": ["The learned potential PET-OMat, first guess at the structure, which DFT may not use (7 atoms): 9 s on 4 vCPUs (AMD EPYC).", "The learned potential PET-OMat, screening and relaxations of candidate slabs, 3 runs (at most 112 atoms): from 68 s (1 face) to 6.5 min (7 faces) on 16 vCPUs, summing to 9.3 min.", "Our DFT code, r²SCAN relaxation in a fixed cell, 3 runs (cell with vacuum): from 24 s (35 atoms, 49 k-points, 5 steps) to 44 s (56 atoms, 45 k-points, 7 steps) on 16 vCPUs (Intel Xeon), summing to 1.8 min.", "Our DFT code, r²SCAN single point, 5 runs: from 18 s (14 atoms, 1,568 k-points) to 47 s (56 atoms, 98 k-points, cell with vacuum) on 16 vCPUs (Intel Xeon), summing to 2.4 min.", "Our DFT code, r²SCAN single point (7 atoms, 2,800 k-points): 43 s on 4 vCPUs (Intel Xeon).", "Together these used 3.6 vCPU-hours.", "These runs were for 3 cuts of its faces together."]}}